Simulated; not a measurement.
{"series": "Ions by the loss of MeCp from Ga(MeCp)Meₙ, in the gas", "what_changes": "the number of Me ligands, n", "about": "These values are gathered from the members' own records, and the series may have further members that aren't given here. A pair of members is compared in the methods that have both. The methods disagree on it if two put it in opposite orders, each by more than any stated margin, and it's otherwise too close to tell if one is within that margin. Signs are counted likewise. A percentage is null where the mean size is within the margin. Agreement between methods doesn't show that they're right.", "quantities": [{"quantity": "the threshold at 0 K of dissociative attachment, with the electron on what is lost, in eV", "methods_and_checks": ["A threshold is the least energy that an electron has to bring for the parts at rest, with no barrier or resonance calculated, and a negative one means that the step gives out energy. Single points in PySCF, in a triple-zeta basis with diffuse functions (quadruple zeta for CCSD(T)), on ωB97X-D3(BJ) structures, with a shared spin–orbit shift and, unless the value is vertical, zero-point energy. A member may never have been made. Each ion has the lowest form that any start reached. Other isomers weren't searched for, and may lie lower. Thresholds of attachment aren't checked against measurements."], "members": [{"member": "e⁻ + Ga(MeCp) → Ga + MeCp⁻", "ωB97M-V": 1.89, "PBE0-D3(BJ)": 1.93, "r²SCAN-D4": 1.96, "B2GP-PLYP-D3(BJ)": 1.98, "CCSD(T)": 1.93}, {"member": "e⁻ + Ga(MeCp)Me → GaMe + MeCp⁻", "ωB97M-V": -0.49, "PBE0-D3(BJ)": -0.32, "r²SCAN-D4": -0.23, "B2GP-PLYP-D3(BJ)": -0.38, "CCSD(T)": -0.45}, {"member": "e⁻ + Ga(MeCp)Me2 → GaMe2 + MeCp⁻", "ωB97M-V": 1.26, "PBE0-D3(BJ)": 1.29, "r²SCAN-D4": 1.25, "B2GP-PLYP-D3(BJ)": 1.35}], "agreement": {"margin": 0.05, "all methods": {"on_each_member's_sign": {"agree": 3, "disagree": 0}, "on_each_pair's_order": {"agree": 3, "disagree": 0}}, "PBE0-D3(BJ) against ωB97M-V": {"on_each_member's_sign": {"agree": 3, "disagree": 0}, "on_each_pair's_order": {"agree": 3, "disagree": 0}, "mean_difference": 0.08, "mean_absolute_difference_as_percent_of_the_mean_size": 6.6, "mean_absolute_difference_in_changes_between_members_as_percent_of_their_mean_size": 5.9}, "r²SCAN-D4 against ωB97M-V": {"on_each_member's_sign": {"agree": 3, "disagree": 0}, "on_each_pair's_order": {"agree": 3, "disagree": 0}, "mean_difference": 0.107, "mean_absolute_difference_as_percent_of_the_mean_size": 9.3, "mean_absolute_difference_in_changes_between_members_as_percent_of_their_mean_size": 11.3}, "B2GP-PLYP-D3(BJ) against ωB97M-V": {"on_each_member's_sign": {"agree": 3, "disagree": 0}, "on_each_pair's_order": {"agree": 3, "disagree": 0}, "mean_difference": 0.0967, "mean_absolute_difference_as_percent_of_the_mean_size": 8.0, "mean_absolute_difference_in_changes_between_members_as_percent_of_their_mean_size": 0.8}, "CCSD(T) against ωB97M-V": {"on_each_member's_sign": {"agree": 2, "disagree": 0}, "on_each_pair's_order": {"agree": 1, "disagree": 0}, "mean_difference": 0.04, "mean_absolute_difference_as_percent_of_the_mean_size": 3.4, "mean_absolute_difference_in_changes_between_members_as_percent_of_their_mean_size": 0.0}}}, {"quantity": "the threshold at 0 K of dissociative ionisation, in eV", "methods_and_checks": ["A threshold is the least energy that an electron has to bring for the parts at rest, with no barrier or resonance calculated, and a negative one means that the step gives out energy. Single points in PySCF, in a triple-zeta basis with diffuse functions (quadruple zeta for CCSD(T)), on ωB97X-D3(BJ) structures, with a shared spin–orbit shift and, unless the value is vertical, zero-point energy. A member may never have been made. Each ion has the lowest form that any start reached. Other isomers weren't searched for, and may lie lower. The check that follows covers only the members that are marked as within it. On 16 measured thresholds of dissociative ionisation (of halomethanes, three hydrides and three carbonyls), ωB97M-V is off by a mean of 0.25 eV (2.1%), which passes the limit of 3% that was set beforehand, as do its trends."], "members": [{"member": "e⁻ + Ga(MeCp) → Ga⁺ + MeCp + 2 e⁻", "ωB97M-V": 9.41, "PBE0-D3(BJ)": 9.52, "r²SCAN-D4": 9.63, "B2GP-PLYP-D3(BJ)": 9.58, "CCSD(T)": 9.56}, {"member": "e⁻ + Ga(MeCp)Me → GaMe⁺ + MeCp + 2 e⁻", "ωB97M-V": 8.92, "PBE0-D3(BJ)": 8.94, "r²SCAN-D4": 8.99, "B2GP-PLYP-D3(BJ)": 9.03, "CCSD(T)": 9.09}, {"member": "e⁻ + Ga(MeCp)Me2 → GaMe2⁺ + MeCp + 2 e⁻", "ωB97M-V": 8.74, "PBE0-D3(BJ)": 8.74, "r²SCAN-D4": 8.76, "B2GP-PLYP-D3(BJ)": 8.88}], "agreement": {"margin": 0.05, "all methods": {"on_each_member's_sign": {"agree": 3, "disagree": 0}, "on_each_pair's_order": {"agree": 3, "disagree": 0}}, "PBE0-D3(BJ) against ωB97M-V": {"on_each_member's_sign": {"agree": 3, "disagree": 0}, "on_each_pair's_order": {"agree": 3, "disagree": 0}, "mean_difference": 0.0433, "mean_absolute_difference_as_percent_of_the_mean_size": 0.5, "mean_absolute_difference_in_changes_between_members_as_percent_of_their_mean_size": 16.4}, "r²SCAN-D4 against ωB97M-V": {"on_each_member's_sign": {"agree": 3, "disagree": 0}, "on_each_pair's_order": {"agree": 3, "disagree": 0}, "mean_difference": 0.103, "mean_absolute_difference_as_percent_of_the_mean_size": 1.1, "mean_absolute_difference_in_changes_between_members_as_percent_of_their_mean_size": 29.9}, "B2GP-PLYP-D3(BJ) against ωB97M-V": {"on_each_member's_sign": {"agree": 3, "disagree": 0}, "on_each_pair's_order": {"agree": 3, "disagree": 0}, "mean_difference": 0.14, "mean_absolute_difference_as_percent_of_the_mean_size": 1.6, "mean_absolute_difference_in_changes_between_members_as_percent_of_their_mean_size": 9.0}, "CCSD(T) against ωB97M-V": {"on_each_member's_sign": {"agree": 2, "disagree": 0}, "on_each_pair's_order": {"agree": 1, "disagree": 0}, "mean_difference": 0.16, "mean_absolute_difference_as_percent_of_the_mean_size": 1.7, "mean_absolute_difference_in_changes_between_members_as_percent_of_their_mean_size": 4.1}}}, {"quantity": "the threshold at 0 K of dissociative attachment, with the electron on what remains, in eV", "methods_and_checks": ["A threshold is the least energy that an electron has to bring for the parts at rest, with no barrier or resonance calculated, and a negative one means that the step gives out energy. Single points in PySCF, in a triple-zeta basis with diffuse functions (quadruple zeta for CCSD(T)), on ωB97X-D3(BJ) structures, with a shared spin–orbit shift and, unless the value is vertical, zero-point energy. A member may never have been made. Each ion has the lowest form that any start reached. Other isomers weren't searched for, and may lie lower. Thresholds of attachment aren't checked against measurements."], "members": [{"member": "e⁻ + Ga(MeCp) → Ga⁻ + MeCp", "note": "One determinant may give only part of the spin–orbit lowering of the free Ga⁻, so thresholds that produce it may be too high.", "ωB97M-V": 3.32, "PBE0-D3(BJ)": 3.15, "r²SCAN-D4": 3.04, "B2GP-PLYP-D3(BJ)": 3.46, "CCSD(T)": 3.33}, {"member": "e⁻ + Ga(MeCp)Me2 → GaMe2⁻ + MeCp", "ωB97M-V": 1.88, "PBE0-D3(BJ)": 1.95, "r²SCAN-D4": 1.87, "B2GP-PLYP-D3(BJ)": 2.07}], "agreement": {"margin": 0.05, "all methods": {"on_each_member's_sign": {"agree": 2, "disagree": 0}, "on_each_pair's_order": {"agree": 1, "disagree": 0}}, "PBE0-D3(BJ) against ωB97M-V": {"on_each_member's_sign": {"agree": 2, "disagree": 0}, "on_each_pair's_order": {"agree": 1, "disagree": 0}, "mean_difference": -0.05, "mean_absolute_difference_as_percent_of_the_mean_size": 4.6, "mean_absolute_difference_in_changes_between_members_as_percent_of_their_mean_size": 16.7}, "r²SCAN-D4 against ωB97M-V": {"on_each_member's_sign": {"agree": 2, "disagree": 0}, "on_each_pair's_order": {"agree": 1, "disagree": 0}, "mean_difference": -0.145, "mean_absolute_difference_as_percent_of_the_mean_size": 5.6, "mean_absolute_difference_in_changes_between_members_as_percent_of_their_mean_size": 18.8}, "B2GP-PLYP-D3(BJ) against ωB97M-V": {"on_each_member's_sign": {"agree": 2, "disagree": 0}, "on_each_pair's_order": {"agree": 1, "disagree": 0}, "mean_difference": 0.165, "mean_absolute_difference_as_percent_of_the_mean_size": 6.3, "mean_absolute_difference_in_changes_between_members_as_percent_of_their_mean_size": 3.5}}}]}